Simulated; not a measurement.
{"title": "Ta dissolved in WSi₂", "series": ["Guests in WSi₂, between the sites", "Guests in WSi₂, on the Si site", "Guests in WSi₂, on the W site", "Ta in silicides, between the sites", "Ta in silicides, on a metal's site", "Ta in silicides, on a non-metal's site"], "method": "Plane-wave PAW DFT in our DFT code, in a neutral periodic cell of the ideal crystal, of fixed size, at 0 K, with no zero-point energy or spin–orbit coupling. The learned potentials PET-MAD-S 1.6 and PET-OMat-S 1.0 proposed starting structures, and give none of the values. r²SCAN relaxed them with quicker settings: a 2×2×2 k-mesh, a smearing of 0.2 eV, coarser grids, larger cores for a host's late metals, and plane waves that fade out around 390 eV. r²SCAN's energies are single points at those structures, on a 5×5×5 mesh (interpolated from a coarser one) with that cutoff at 390 eV and a search for lower electronic and magnetic states, and are extrapolated from a smearing of 0.1 eV to none. PBEsol, RPBE and optB86b-vdW gave single points on the coarse mesh, with spin only where r²SCAN has moments and with those structures stretched to each one's own lattice, and take r²SCAN's correction for the mesh. Tantalum has 13 valence electrons.", "definitions": "A solution energy is that of putting one guest atom in the crystal, and is positive where that costs energy. The guest comes from body-centred cubic Ta. A removed host atom goes to a reservoir at either of two limits. Each is where the host meets that pure element (body-centred cubic W; diamond-cubic Si) or, if that comes first, where the other element's vacancies cost nothing. Each method has its own limits, which are named as in r²SCAN. These are outer bounds, which ignore antisites, the host's other compounds and any that the guest would form. A relaxation volume is by how much the defect would swell the crystal at a fixed shape (which the bulk modulus also assumes), from the cell's pressure. The strain energy is roughly what that swelling would take off the solution energy, and hasn't been taken off. A route's highest saddle includes the making of any vacancy, and so is its activation energy in equilibrium, along its easiest direction. Routes and sites that aren't listed aren't compared, and may be lower.", "known_errors": "These solution energies haven't been checked against measurements. Interstitials' barriers in compounds haven't been checked against measurements. In compounds, activation energies were on average 51% off the measured ones, and 9 of 10 were too high. That misses our mark for the values. In tests, a final mesh 1.6 times as dense moved 9 solution energies by 0.03 eV on average (0.9% of their size, and 0.06 eV at most). Cells of twice the size moved 15 solution energies by 0.05 eV on average (1.4% of their size, and 0.19 eV at most). VASP in our DFT code's place moved 9 solution energies by 0.01 eV on average (0.3% of their size, and 0.03 eV at most).", "doubts": ["Some of these results are doubtful; see the notes after them."], "host": {"name": "WSi₂", "structure": "tetragonal MoSi₂ type", "space_group": "I4/mmm (139)", "r²SCAN lattice constants, Å": [3.212, 3.212, 7.804], "r²SCAN bulk modulus, GPa": 234, "supercell": "192 sites, at least 15.03 Å from their images", "formation energy, eV per atom": {"r²SCAN": -0.31, "PBEsol": -0.45, "RPBE": -0.3, "optB86b-vdW": -0.31}, "r²SCAN mean Bader charges, e": {"W": 0.09, "Si": -0.04}, "r²SCAN chemical potentials, in eV from the pure elements'": {"W-rich": {"W": 0.0, "Si": -0.47}, "Si-rich": {"W": -0.94, "Si": 0.0}}}, "sites": {"on the W site": {"solution energy, eV": {"against pure W": {"r²SCAN": -0.23, "PBEsol": -0.24, "RPBE": -0.25, "optB86b-vdW": -0.26}, "W-rich": {"r²SCAN": -0.23, "PBEsol": -0.24, "RPBE": -0.25, "optB86b-vdW": -0.26}, "Si-rich": {"r²SCAN": -1.17, "PBEsol": -1.57, "RPBE": -1.16, "optB86b-vdW": -1.18}}, "agreement": "r²SCAN, PBEsol, RPBE and optB86b-vdW put its value against pure W from -0.26 to -0.23 eV, a spread of 13% of r²SCAN's value.", "in r²SCAN": {"guest's nearest atoms' distances, Å": {"Si": [2.61, 2.61, 2.62, 2.62, 2.62, 2.62, 2.62, 2.62, 2.62, 2.62], "W": [3.23, 3.23, 3.23, 3.23]}, "guest's Bader charge, e": 0.8, "guest's Bader volume, Å³": 13.2, "guest's moment, μB": 0.0, "relaxation volume, Å³": 2.8, "those distances in the perfect crystal, Å": {"Si": [2.61, 2.61, 2.61, 2.61, 2.61, 2.61, 2.61, 2.61, 2.61, 2.61], "W": [3.21, 3.21, 3.21, 3.21]}, "guest's distance from the site, Å": 0.0, "largest move of a host atom, Å": 0.02, "strain energy of the fixed cell, eV": 0.0, "atoms around the guest (x y z from it, Å)": "Si 0.00 0.00 -2.61; Si 0.00 0.00 2.61; Si 1.61 1.61 -1.29; Si -1.61 1.61 -1.29; Si -1.61 -1.61 1.29; Si 1.61 -1.61 -1.29; Si -1.61 1.61 1.29; Si -1.61 -1.61 -1.29; Si 1.61 -1.61 1.29; Si 1.61 1.61 1.29; W -3.23 0.00 0.00; W 3.23 0.00 0.00; W 0.00 -3.23 0.00; W 0.00 3.23 0.00"}}, "on the Si site": {"solution energy, eV": {"against pure Si": {"r²SCAN": 2.58, "PBEsol": 2.79, "RPBE": 2.46, "optB86b-vdW": 2.47}, "W-rich": {"r²SCAN": 2.11, "PBEsol": 2.12, "RPBE": 2.01, "optB86b-vdW": 2.01}, "Si-rich": {"r²SCAN": 2.58, "PBEsol": 2.79, "RPBE": 2.46, "optB86b-vdW": 2.47}}, "agreement": "r²SCAN, PBEsol, RPBE and optB86b-vdW put its value against pure Si from 2.46 to 2.79 eV, a spread of 13% of r²SCAN's value.", "in r²SCAN": {"guest's nearest atoms' distances, Å": {"Si": [2.64, 2.69, 2.69, 2.69, 2.69, 3.19, 3.2, 3.2, 3.2], "W": [2.65, 2.67, 2.67, 2.67, 2.67]}, "guest's Bader charge, e": 1.06, "guest's Bader volume, Å³": 12.7, "guest's moment, μB": 0.0, "relaxation volume, Å³": 9.2, "those distances in the perfect crystal, Å": {"Si": [2.58, 2.63, 2.63, 2.63, 2.63, 3.21, 3.21, 3.21, 3.21], "W": [2.61, 2.61, 2.61, 2.61, 2.61]}, "guest's distance from the site, Å": 0.01, "largest move of a host atom, Å": 0.07, "strain energy of the fixed cell, eV": 0.02, "atoms around the guest (x y z from it, Å)": "Si 0.00 0.00 2.64; W 0.00 0.00 -2.65; W 1.63 -1.63 1.34; W -1.63 -1.63 1.34; W 1.63 1.64 1.34; W -1.63 1.64 1.34; Si 1.64 -1.64 -1.35; Si -1.64 -1.64 -1.35; Si 1.64 1.64 -1.35; Si -1.64 1.64 -1.35; Si 0.00 -3.19 0.01; Si 3.20 0.00 0.01; Si -3.20 0.00 0.01; Si 0.00 3.20 0.01"}}, "added, as an interstitial": {"solution energy, eV": {"r²SCAN": 8.11, "PBEsol": 8.02, "RPBE": 7.56, "optB86b-vdW": 7.58}, "agreement": "r²SCAN, PBEsol, RPBE and optB86b-vdW put it from 7.56 to 8.11 eV, a spread of 7% of r²SCAN's value.", "in r²SCAN": {"form": "The guest is on a site of W, 0.06 Å from its centre. Empty or shared site: Si (2.6 Å from the guest). An atom of Si (2.5 Å from the guest) lies off the sites, 2.18 Å from an atom of Si. An atom of W (3.3 Å from the guest) lies off the sites, 2.37 Å from an atom of Si.", "guest's nearest atoms' distances, Å": {"Si": [2.49, 2.63, 2.65, 2.65, 2.65, 2.66, 2.66, 2.66, 2.67, 2.79], "W": [3.22]}, "guest's moment, μB": 0.0, "relaxation volume, Å³": 30.9, "atoms around the guest (x y z from it, Å)": "Si 0.20 1.63 1.88; Si 1.62 -1.68 1.21; Si -1.68 -1.64 1.22; Si 1.65 1.63 -1.29; Si -1.63 -1.60 -1.34; Si 0.00 0.01 -2.66; Si 1.59 -1.63 -1.37; Si -1.62 1.62 -1.35; Si -0.02 -0.42 2.63; Si -1.93 1.61 1.20; W -0.03 -3.22 -0.05; W 2.50 1.61 1.32; W -3.26 -0.01 -0.06; W -0.01 3.27 0.00; W 3.29 -0.22 -0.17", "strain energy of the fixed cell, eV": 0.27}}}, "compared": {"W-rich": {"lowest of these sites": {"r²SCAN": "W site", "PBEsol": "W site", "RPBE": "W site", "optB86b-vdW": "W site"}, "each route's highest saddle over the guest on its lowest site, eV": {"as an interstitial": {"r²SCAN": 10.28, "PBEsol": 10.08, "RPBE": 9.72, "optB86b-vdW": 9.7}, "by W vacancies": {"r²SCAN": 10.33, "PBEsol": 10.03, "RPBE": 9.34, "optB86b-vdW": 9.49}}, "lowest of these routes": {"r²SCAN": "as an interstitial", "PBEsol": "by W vacancies", "RPBE": "by W vacancies", "optB86b-vdW": "by W vacancies"}}, "Si-rich": {"lowest of these sites": {"r²SCAN": "W site", "PBEsol": "W site", "RPBE": "W site", "optB86b-vdW": "W site"}, "each route's highest saddle over the guest on its lowest site, eV": {"as an interstitial": {"r²SCAN": 11.21, "PBEsol": 11.42, "RPBE": 10.63, "optB86b-vdW": 10.62}, "by W vacancies": {"r²SCAN": 9.39, "PBEsol": 8.69, "RPBE": 8.43, "optB86b-vdW": 8.57}}, "lowest of these routes": {"r²SCAN": "by W vacancies", "PBEsol": "by W vacancies", "RPBE": "by W vacancies", "optB86b-vdW": "by W vacancies"}}}, "notes_on_the_results": {"doubts": ["The route as an interstitial has doubts, which its own record lists.", "The route by W vacancies has doubts, which its own record lists."]}, "run_times": ["r²SCAN relaxation of the perfect supercell, in our DFT code (192 atoms): 130 s on 16 vCPUs (AMD EPYC).", "r²SCAN single points at the full cutoff, on the fine mesh with a search for lower electronic states, and on the coarse mesh, in our DFT code, 8 runs (192 to 193 atoms): 761 to 3,678 s each on 32 vCPUs (AMD EPYC, Intel Xeon).", "single points in PBEsol, RPBE, optB86b-vdW, in our DFT code, 4 runs (192 to 193 atoms): 189 to 1,453 s each on 8 vCPUs (AMD EPYC, Intel Xeon).", "relaxations of a reference crystal or molecule in each functional, in our DFT code, 8 runs (1 to 8 atoms): 4 to 53 s each on 8 vCPUs (AMD EPYC).", "a search for single sites' forms with the learned potential PET-OMat-S 1.0, which only proposes structures, 2 runs (192 atoms): 60 to 92 s each on 4 vCPUs (AMD EPYC).", "r²SCAN relaxations of one site, in our DFT code, 2 runs (192 atoms): 414 to 448 s each on 8 vCPUs (AMD EPYC, Intel Xeon).", "a search for forms and paths with the learned potential PET-OMat-S 1.0, which only proposes structures, 2 runs (193 atoms): 1,134 to 1,708 s each on 8 vCPUs (AMD EPYC).", "a stretch of the search for the lowest path, which is many r²SCAN relaxations and elastic bands, in our DFT code, 7 runs (193 atoms): 2,218 to 5,488 s each on 16 vCPUs (AMD EPYC, Intel Xeon)."]}